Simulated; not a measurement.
{"formula": "BaCa2WN4", "space_group": "Pbca", "property": "electric field gradients and quadrupole couplings", "method": {"name": "r²SCAN", "program": "dft", "known_error": "In our tests on 74 crystals, 83 quadrupole couplings of various elements lay typically 10% from the measured ones, and within 25% four times in five, though small ones can be far off."}, "notes": ["The gradients are for atoms at rest. Vzz is the tensor's principal value of largest size. A coupling is the size of eQVzz/h, for the isotope's tabulated quadrupole moment Q (Stone, IAEA, INDC(NDS)-0833, 2021). A site's number counts its element's sites in the structure's order.", "Spin–orbit coupling is left out, which can move the gradients at and beside W. In our tests it moved some heavy elements' by next to nothing, and Bi's in Bi₂Se₃ by over half.", "We haven't compared a gradient at W with measurement, so the known error doesn't cover it.", "The remaining notes are on the crystal's structure and ground state.", "The gap in r²SCAN is typically 20 to 30% too narrow, by our tests."], "caution": "Some of these results are doubtful; see the notes after them.", "structure": {"cell": {"a": 9.363, "b": 11.661, "c": 10.233}, "sites": [["Ba", "8c", 0.1801, 0.1215, 0.2383], ["Ca", "8c", 0.0333, 0.1032, 0.6219], ["Ca", "8c", 0.1245, 0.6327, 0.5399], ["W", "8c", 0.1984, 0.1116, 0.9024], ["N", "8c", 0.0592, 0.0092, 0.8441], ["N", "8c", 0.1111, 0.2318, 0.9946], ["N", "8c", 0.179, 0.5279, 0.0101], ["N", "8c", 0.1992, 0.6671, 0.76]], "relaxed_in": "r²SCAN", "starting_structure": "a calculated one from the Materials Project"}, "values": {"sites": {"Ba": {"Vzz_1e21_V_per_m2": 8.42, "asymmetry": 0.99, "isotope": "137Ba", "quadrupole_coupling_size_MHz": 48.1, "highest_NQR_line_MHz": 27.7}, "Ca1": {"Vzz_1e21_V_per_m2": 2.77, "asymmetry": 0.73, "isotope": "43Ca", "quadrupole_coupling_size_MHz": 2.73, "highest_NQR_line_MHz": 0.552}, "Ca2": {"Vzz_1e21_V_per_m2": 2.83, "asymmetry": 0.93, "isotope": "43Ca", "quadrupole_coupling_size_MHz": 2.8, "highest_NQR_line_MHz": 0.544}, "W": {"Vzz_1e21_V_per_m2": 6.89, "asymmetry": 0.4}, "N1": {"Vzz_1e21_V_per_m2": -1.7, "asymmetry": 0.52, "Vzz_axis": "towards a neighbouring W", "isotope": "14N", "quadrupole_coupling_size_MHz": 0.839, "highest_NQR_line_MHz": 0.739}, "N2": {"Vzz_1e21_V_per_m2": -2.33, "asymmetry": 0.16, "Vzz_axis": "towards a neighbouring W", "isotope": "14N", "quadrupole_coupling_size_MHz": 1.15, "highest_NQR_line_MHz": 0.909}, "N3": {"Vzz_1e21_V_per_m2": -2.39, "asymmetry": 0.32, "Vzz_axis": "towards a neighbouring W", "isotope": "14N", "quadrupole_coupling_size_MHz": 1.18, "highest_NQR_line_MHz": 0.98}, "N4": {"Vzz_1e21_V_per_m2": -2.42, "asymmetry": 0.83, "Vzz_axis": "towards a neighbouring W", "isotope": "14N", "quadrupole_coupling_size_MHz": 1.2, "highest_NQR_line_MHz": 1.15}}}, "ground_state": {"method": "r²SCAN", "program": "dft", "energy_above_hull_meV_per_atom": 0, "magnetic_order": "none"}, "notes_on_the_results": {"notes": ["By Löwdin's projections, N2's p orbital along the axis of Vzz holds 1.42 electrons, and the two across it 1.40 each on average; N3's p orbital along the axis of Vzz holds 1.41 electrons, and the two across it 1.40 each on average; N4's p orbital along the axis of Vzz holds 1.42 electrons, and the two across it 1.39 each on average. These counts move charge from anions to cations, so they compare only between sites with like neighbours, and to about 0.03 electron. In our tests an imbalance of under 0.2 electron followed the gradient poorly.", "Where the asymmetry is near 1, Vzz's sign and axis say little."]}, "run_times": {"this_property": ["r²SCAN single point with electric field gradients (64 atoms, 36 k-points): 66 s on 16 vCPUs (Intel Xeon).", "r²SCAN single point (64 atoms, 36 k-points): 35 s on 16 vCPUs (AMD EPYC).", "Together these used 27 vCPU-minutes."]}}